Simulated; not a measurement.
{"formula": "Ba2Bi2O5", "space_group": "P2_1/c", "property": "barrier to an ion's migration", "of": {"ion": "Ba", "charge": 2, "mechanism": "interstitial", "path": "the easiest that leads in all three directions"}, "method": {"name": "r²SCAN in a supercell, on paths from nudged elastic bands in the learned potential PET-MAD", "program": "The DFT code, with UPET 0.3.1 and ASE 3.30 for the paths", "known_error": "For insulators' own interstitials we have compared only four barriers with measurements, and plain r²SCAN was 0.2 to 0.4 eV too low for F in three fluorites, and 0.06 for Ag in AgBr."}, "notes": ["The barrier is the least energy, above the lowest form of one isolated interstitial, at which the hops that were found join into one network in three directions. The energy to make the interstitial, its binding to other defects, and zero-point motion are left out.", "The supercell has 72 atoms and repeats every 11.6 Å, with the crystal's lattice held. The interstitial is made by adding Ba²⁺, against a uniform background charge, so no polaron goes with it.", "The potential's own values and the hops' lengths come from structures that the learned potential PET-MAD relaxed and DFT didn't. The potential was trained on r²SCAN, and has no notion of charge.", "Fixed settings of the search for hops, unless a run says otherwise: BFGS relaxes the defect's forms to 0.015 eV/Å or for 150 steps, whichever comes first. A band starts with 5 to 9 images between its ends, and has springs of 1 eV/Å² and the improved tangent. FIRE moves it to 0.3 eV/Å or for 25 steps, and then, with its top image climbing and looser limits for the others, to 0.04 eV/Å or for 80 steps. A band that passes a resting place is split there. A top image that hasn't settled is then moved on its own, by BFGS. A hop is given up if its ends relax to other places, if over 0.12 eV/Å is left on its top image, or if an atom jumps over 2.2 Å between images. In a larger cell BFGS relaxes each form and saddle to 0.01 eV/Å or for 110 steps, with a saddle kept from moving along its band. Any band still running 120 minutes into the search is stopped, and so is any relaxation at 180 minutes.", "Fixed settings of DFT's correction of a hop: it takes up to 10 quasi-Newton steps, which start from the potential's force constants and move no atom over 0.2 Å. They end once the next is predicted to change the energy by under 0.02 eV, or 0.06 after the last that is allowed, and that change is added. A saddle whose first forces reach 0.15 eV/Å (rms) is also tested by a step off it, if any step is left.", "The values leave out spin–orbit coupling.", "The remaining notes are on the crystal's structure and ground state.", "With spin–orbit coupling a gap in r²SCAN is usually too narrow, so it needn't be nearer the real one than the gap without."], "caution": "Some of these results are doubtful; see the notes after them.", "structure": {"cell": {"a": 7.415, "b": 7.545, "c": 6.166, "beta": 100.36}, "sites": [["Ba", "4e", 0.3662, 0.0758, 0.2245], ["Bi", "4e", 0.1295, 0.6199, 0.2298], ["O", "2a", 0, 0, 0], ["O", "4e", 0.3091, 0.7316, 0.961], ["O", "4e", 0.3139, 0.0875, 0.7569]], "relaxed_in": "r²SCAN", "starting_structure": "a calculated one from the Materials Project"}, "values": {"barrier_in_all_three_directions_eV": 0.84, "hops_calculated_in_DFT": [{"between": "form A and form C", "atoms_move_by_Å": [3.46, 1.15], "saddle_above_the_lowest_form_eV": 0.33}, {"between": "form B and form D", "length_Å": 3.84, "saddle_above_the_lowest_form_eV": 0.84}, {"between": "form C and form D", "atoms_move_by_Å": [2.93, 1.92], "saddle_above_the_lowest_form_eV": 1.13}], "energy_above_the_lowest_form_eV": {"form A": 0.0, "form B": 0.05, "form C": 0.1, "form D": 0.27}, "neighbours_of_the_moving_ion": {"at_the_limiting_saddle": "5 O at 2.46 to 2.76 Å and 3 Bi at 2.98 to 3.17 Å", "nearest_other_atom_there": "Ba at 3.13 Å", "nearest_O_there_had_they_not_moved": "1.88 to 3.25 Å"}, "by_the_learned_potential_alone": {"barrier_in_all_three_directions_without_size_correction_eV": 0.64, "energies_along_the_limiting_hop_without_size_correction_eV": [0.06, 0.12, 0.2, 0.28, 0.24, 0.3, 0.37, 0.25, 0.16, 0.54, 0.64, 0.53, 0.38, 0.49, 0.34, 0.36, 0.16], "limiting_hop_bows_by_Å": 2.1}}, "ground_state": {"method": "r²SCAN", "program": "dft", "energy_above_hull_meV_per_atom": 0, "magnetic_order": "none"}, "notes_on_the_results": {"notes": ["As the potential relaxes it in this supercell, without DFT, the interstitial can rest in several forms. Form A is at (0.24, 0.20, 0.44), with 3 O at 2.42 to 2.49 Å, 1 more O at 2.85 Å and 3 Bi at 3.08 to 3.56 Å. Form B, which is 0.06 eV higher, is at (0.47, 0.70, 0.02), with 5 O at 2.43 to 2.83 Å, 2 more O at 3.16 to 3.36 Å and 2 Bi at 3.45 Å (1 atom of O has moved 1.3 Å). Form C, which is 0.07 eV higher, is a pair of Ba atoms 3.06 Å apart, in place of one on a site of Ba (1 atom of O has moved 1.3 Å). Form D, which is 0.14 eV higher, is at (0.02, 0.26, 0.37), with 4 O at 2.37 to 2.76 Å, 1 more O at 2.77 Å and 3 Bi at 3.01 to 3.34 Å (2 atoms of Bi and O have moved up to 1.5 Å).", "The path passes a resting place that DFT didn't calculate, and that the potential, on a structure that it alone relaxed, puts within 0.16 eV of the lowest form. If DFT had it lower than that form, the barrier would be higher by the difference. The path also needs 4 other kinds of hop, with lower saddles, which this calculation left to the potential. As the potential relaxes it, the path of the 0.84 eV hop bows 2.1 Å, so there may be other ways between its ends, which weren't followed.", "The barrier isn't corrected for the strain between the defect and its periodic copies, which is often worth 0.1 eV. The potential's correction, from a cell of 288 atoms (17.5 Å), wasn't applied, since its energies, on structures that it relaxed and DFT didn't, shift there against each other by up to 0.46 eV, which is more than strain would explain, so the cell's size may matter more than usual.", "In the potential, and before any correction for the cell's size, the limiting hop has a resting place on the way, 0.48 eV below the saddle.", "On the potential's interstitial and saddle, r²SCAN found forces of 0.21 eV/Å (rms). Relaxing them in r²SCAN moved atoms by up to 0.12 Å. That took 1 step for the interstitial and 1 step for the saddle.", "No barrier is given for the easiest path, since one candidate hop's saddle wasn't reached or wasn't sought, and the learned potential's rough energy halfway along it leaves open that this hop gives a lower path.", "In the supercell the potential has 0.36 eV for the saddle that limits its own easiest path, and on the same structures, with no atom moved, a second potential, PET-OMat, has 0.45 eV.", "The search follows a limited number of forms and hops, and can miss a lower path. Of 40 candidate hops, 30 were followed to a saddle.", "The remaining notes are on the crystal's structure and ground state.", "Learned potentials relaxed some other structures of this formula and put them higher, and DFT didn't calculate them, so one may still be lower.", "Without spin–orbit coupling, a wide gap in r²SCAN of an oxide of Bi is typically within about 10% of the measured edge of absorption."]}, "run_times": {"this_property": ["The learned potential PET-MAD, relaxations and nudged elastic bands for an interstitial's hops (73 atoms, at least 30 paths, minima and saddles relaxed again with 289 atoms): 44 min on 16 vCPUs (Intel Xeon).", "The learned potential PET-MAD, finite-difference Hessian to precondition DFT's steps, 7 runs (73 atoms): 43 to 64 s each on 4 vCPUs, summing to 6.0 min.", "r²SCAN single point, 18 runs (73 atoms, 1 k-point, charged cell): 46 s to 2.3 min each on 4 vCPUs, summing to 26 min.", "Together these used 14 vCPU-hours."]}}